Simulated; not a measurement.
{"formula": "Ca3CoRhO6", "space_group": "C2/c", "property": "altermagnetism and spin splitting", "method": {"name": "r²SCAN+U (U = 2.3 eV on Co)", "program": "dft", "known_error": "Its classing of a given order agreed with a second analysis for all 137 antiferromagnets in our tests, so it is as sure as the calculated order and structure."}, "notes": ["These values belong to the calculated collinear order, which may well not be the real one, and another order would have others.", "The remaining notes are on the crystal's structure and ground state.", "r²SCAN+U can choose the wrong magnetic order, or give one to a crystal that really has none.", "With a U, an order of the d orbitals can distort a crystal far more than it really does."], "caution": "The crystal's structure or ground state is in some doubt; see the notes after the results.", "structure": {"cell": {"a": 8.965, "b": 9.199, "c": 6.338, "beta": 92.63}, "sites": [["Ca", "4e", 0, 0.1137, 0.25], ["Ca", "8f", 0.1834, 0.4313, 0.3828], ["Co", "4e", 0, 0.7436, 0.25], ["Rh", "4c", 0.25, 0.25, 0], ["O", "8f", 0.0549, 0.3533, 0.0371], ["O", "8f", 0.1243, 0.0814, 0.9109], ["O", "8f", 0.2335, 0.318, 0.7042]], "relaxed_in": "r²SCAN+U (U = 2.3 eV on Co)", "starting_structure": "a calculated one from the Materials Project"}, "values": {"is_altermagnet": false, "largest_spin_moment_within_a_sphere_μB": 2.65, "best_other_order_less_best_altermagnet_meV_per_magnetic_atom": -33}, "measured": ["Measured on Ca3CoRhO6 (R-3c): ordered moment 3.7 μB (for Co, along c, ordered trigonal prismatic Co site, neutron diffraction)."], "ground_state": {"method": "r²SCAN+U", "program": "dft", "energy_above_hull_meV_per_atom": 20, "magnetic_order": "antiferromagnetic", "kind_of_order_is_decided_in_this_method": false}, "notes_on_the_results": {"notes": ["In the calculated order, spins are parallel out to 2.69 Å, and opposed in 3/4 of the Co–Rh pairs at 5.34 Å and in none of the Rh–Rh pairs at 5.37 Å. The real crystal's pattern can be another.", "It isn't an altermagnet, since a translation takes one spin's atoms to the other's, which makes the two spins' bands the same at every k-point. Of the orders that were searched, the best altermagnet lies 33 meV per Co or Rh atom higher. That compares the best order of each sort on the structure and k-points of the search's rougher runs, and so leaves out what each gains by relaxing.", "The remaining notes are on the crystal's structure and ground state.", "The crystal's relaxation began in space group R-3c with 22 atoms in the primitive cell, and didn't keep that symmetry.", "The magnetic order is undecided, since the lowest states are too close to rank with confidence.", "The crystal has moments on Rh, which has no U, and in our tests on such compounds the gap in r²SCAN+U was typically a third of HSE06's.", "The ground state leaves out spin–orbit coupling, which is strong on Rh, and can change or remove the moments, and with them the order and any gap."]}}